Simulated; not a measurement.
{"formula": "HfAu4", "space_group": "I4/m", "property": "Mössbauer parameters", "of": {"nucleus": "197Au"}, "method": {"name": "r²SCAN", "program": "dft", "known_error": "Those of linear gold(I) were 11 to 38% too small, and those of square-planar gold(III) up to 1.9 mm/s off, most of all where the measured one is near zero."}, "notes": ["Spin–orbit coupling is left out, which can move the gradients at and beside Hf and Au. In our tests it moved some heavy elements' by next to nothing, and Bi's in Bi₂Se₃ by over half."], "caution": "The crystal's structure or ground state is in some doubt; see the notes after the results.", "structure": {"cell": {"a": 6.647, "c": 4.034}, "sites": [["Hf", "2a", 0, 0, 0], ["Au", "8h", 0.2053, 0.3944, 0]], "relaxed_in": "r²SCAN", "starting_structure": "a calculated one, made by putting other elements into a structure from the Materials Project or the Crystallography Open Database and relaxing it with the learned potential PET-OMat"}, "values": {"sites": {"Au": {"isomer_shift_mm_per_s": null, "quadrupole_splitting_mm_per_s": -0.5, "Vzz_1e21_V_per_m2": -4.54, "asymmetry": 0.49, "Vzz_axis": "at right angles to c"}}}, "ground_state": {"method": "r²SCAN", "program": "dft", "energy_above_hull_meV_per_atom": 11, "magnetic_order": "none"}, "notes_on_the_results": {"notes": ["The parameters are for atoms at rest. Velocities are for the γ ray of 77.3 keV. The splitting has the sign of eQVzz, for the ground level's tabulated quadrupole moment Q of +547 mb (Stone, IAEA, INDC(NDS)-0833, 2021).", "At Au the isomer shift comes out as +1.90 mm/s.", "By Löwdin's projections in the DFT code, Au's d orbitals hold 9.64 electrons, and dxy + dx²−y² − (dxz + dyz)/2 − dz² is −0.05, with z along the axis of Vzz. These counts move charge from anions to cations, so they compare only between sites with like neighbours, and to about 0.03 electron. A positive imbalance makes Vzz more positive, but uneven p orbitals, which aren't counted, often outweigh it.", "The isomer shift is against a source in Pt, from the density at the nucleus by a straight line that is fitted to the measured shifts of 12 sites. It misses those by nearly a fifth of their range, so the shift isn't given as a value.", "The remaining notes are on the crystal's structure and ground state.", "The crystal lies 11 meV per atom above another structure of this formula, one built by analogy with a form of ZrAu₄, in space group Pnma."]}, "run_times": {"this_property": ["r²SCAN single point with electric field gradients (5 atoms, 4,860 k-points): 2.2 min on 4 vCPUs (Intel Xeon).", "r²SCAN single point with electric field gradients on a coarser k-mesh as a check (5 atoms, 2,048 k-points): 77 s on 4 vCPUs (Intel Xeon).", "r²SCAN single point (5 atoms, 1,215 k-points): 27 s on 4 vCPUs (AMD EPYC).", "Together these used 16 vCPU-minutes."]}}